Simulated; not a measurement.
{"formula": "SrNiIn4", "space_group": "Cmcm", "property": "pair of antisites", "of": {"defect": "In and Ni on each other's sites", "charge": 0}, "method": {"name": "r²SCAN supercell, relaxed in a fixed cell", "program": "dft", "known_error": "It wasn't checked against measurement; in our tests larger cells changed it by up to 0.52 eV, and may change it by more where the two atoms aren't neighbours or leave their sites."}, "notes": ["Two nearby atoms of unlike elements, from among In, Ni and Sr, were exchanged in a supercell of 48 atoms that repeats every 10.9 Å, and all atoms were relaxed in the fixed cell.", "An element's sites are numbered in the order in which the structure lists them."], "structure": {"cell": {"a": 4.488, "b": 17.168, "c": 7.316}, "sites": [["Sr", "4c", 0, 0.3797, 0.25], ["Ni", "4c", 0, 0.7256, 0.25], ["In", "4a", 0, 0, 0], ["In", "4c", 0, 0.5769, 0.25], ["In", "8f", 0, 0.1906, 0.0502]], "relaxed_in": "r²SCAN", "starting_structure": "a calculated one from the Materials Project"}, "values": {"energy_to_exchange_two_nearby_atoms_eV": 1.49}, "ground_state": {"method": "r²SCAN", "program": "dft", "energy_above_hull_meV_per_atom": 16, "magnetic_order": "none"}, "notes_on_the_results": {"notes": ["The cheapest pair that stays exchanged is In3–Ni (2.63 Å), whose exchange takes 1.49 eV.", "The mean distance to the atoms that were nearest to each site goes from 2.76 to 2.67 Å with Ni on In3's site (2 Ni and 2 In, which end at 2.53 to 2.80 Å) and from 2.68 to 2.98 Å with In on Ni's site (6 In and 1 Ni, which end at 2.53 to 3.25 Å). Those atoms are each site's nearest before the swap, and needn't be so afterwards. The distances that shorten by 0.4 Å or more, to under 3.6 Å, are 3 In–Ni from 3.31 to 2.69 Å. In all, 1 In and 1 Ni move by 0.7 to 0.8 Å.", "One In lies 6.5 Å away, about as far as the supercell reaches, yet its bond to one In, which is 5.6 Å from the defect, goes from 3.66 to 3.85 Å. So the distortion may be that of the defect and its copies together, and a lone one's may differ. A learned potential (PET-OMat) gave DFT its first guesses, and found no other low minimum by pushing the atoms around this pair, leaving aside any in which it goes back. Also relaxed: In2–Ni (2.55 Å), 0.01 eV higher; In3–Ni (2.74 Å), 0.43 eV higher; In2–Sr (3.39 Å), 0.44 eV higher; In1–Ni (5.05 Å), 0.66 eV higher; In1–Sr (3.56 Å), 0.92 eV higher; In2–Sr (3.73 Å), 0.97 eV higher; Ni–Sr (4.08 Å), 1.64 eV higher. Part of that comparison is only on the relaxation's coarser k-points. In1–Ni (4.84 Å) and Ni–Sr (3.47 Å) don't count, since on relaxing one of the two atoms goes back to its own site, or to another site of its element, or a like atom takes the site that it left. But the exchange of In1–Ni (4.84 Å) then leaves another defect, with an atom of Ni 3.5 Å from the nearest Ni site. That takes only about 0.7 eV, on the relaxation's k-points and with no further check, so the crystal may disorder more easily than its swap suggests. Further pairs were relaxed only with that potential, which puts In3–Sr (3.36 Å) and In3–Sr (3.56 Å) higher, though it can misrank them."]}, "run_times": {"this_property": ["The learned potential PET-OMat, relaxations of a supercell with an antisite pair, 2 runs (48 atoms): 60 s (11 defect positions) and 81 s (1 defect position) on 16 vCPUs (AMD EPYC).", "r²SCAN relaxation in a fixed cell, 12 runs (48 atoms, 18 k-points): from 36 s (4 steps) to 4.8 min (30 steps) on 16 vCPUs, summing to 21 min.", "r²SCAN single point, 24 runs: from 35 s (48 atoms, 18 k-points, spin-polarised) to 12 min (48 atoms, 140 k-points) on 16 vCPUs, summing to 55 min.", "r²SCAN single point (12 atoms, 72 k-points): 24 s on 4 vCPUs (Intel Xeon).", "Together these used 21 vCPU-hours.", "Its runs, timed or not, include those on the perfect crystal."]}}